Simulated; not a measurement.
{"formula": "Sc4CoNi", "space_group": "C2/c", "property": "Bader charges", "method": {"name": "r²SCAN, with Bader's analysis of the density", "program": "our DFT code", "known_error": "In our tests on over 100 crystals, our DFT code's and VASP's mean charges of an element differed by 0.01 e in the median, and by about 0.3 e at most, in perchlorates, where our DFT code's match a calculation with all the electrons."}, "notes": ["A Bader charge is not an oxidation state: in a salt it's usually smaller, and in an alloy it also counts how the atoms share the space.", "Our own script averages the atoms' charges, and gives any maximum of the density on a bond between two like atoms of a non-metal or metalloid to those atoms.", "Electrons between the atoms, as in an electride, count as an atom's unless the density has a maximum there.", "The remaining notes are on the crystal's structure and ground state.", "r²SCAN puts the magnetic metals Cr, Fe and Co too low in energy beside many of their compounds, so one that has been made can seem unstable, most of all where that element is among its competing phases.", "r²SCAN can give a metal moments that are too large, or that the real one lacks, and can choose the wrong order."], "values": {"mean_charges_e": {"Sc": 1.24, "Co": -2.31, "Ni": -2.65}, "mean_basin_volumes_Å3": {"Sc": 14.4, "Co": 25.6, "Ni": 32.5}}, "structure": {"cell": {"a": 8.113, "b": 12.029, "c": 5.646, "beta": 122.91}, "sites": [["Sc", "8f", 0.1284, 0.1761, 0.1001], ["Sc", "8f", 0.1992, 0.4355, 0.273], ["Co", "4e", 0, 0.9998, 0.25], ["Ni", "4e", 0, 0.6366, 0.25]], "relaxed_in": "r²SCAN", "starting_structure": "a calculated one from the Alexandria database"}, "ground_state": {"method": "r²SCAN", "program": "our DFT code", "energy_above_hull_meV_per_atom": 67, "magnetic_order": "antiferromagnetic"}, "run_times": {"this_property": ["Our DFT code, r²SCAN single point with Bader charges (24 atoms, 192 k-points, spin-polarised): 6.7 min on 16 vCPUs (AMD EPYC)."]}}